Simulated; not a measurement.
{"fragment": "I2", "formula": "I2", "face": "Ni(111)", "about": "Part of a network of reactions for the thermal atomic layer deposition of Ni on itself. The slab was cut from the crystal at rev-vdW-DF2's lattice (a = 3.497 Å), and is 6.1 Å thick, with its lowest 50% of atoms held. It's a magnet in rev-vdW-DF2, with up to 0.7 μB on an atom, and the learned potentials that proposed its structures take no spin. In rev-vdW-DF2's tests of this slab with Cl, CO and an adatom, a finer k-mesh than the energies' moved an energy of adsorption by up to 0.01 eV (0.8%), a wider cell (where the site was the same) by 0.007 eV (0.4%), and more held layers by 0.01 eV (0.6%), where the percentages are of those energies' mean size. r²SCAN+rVV10 makes the clean slab a stronger magnet than rev-vdW-DF2 does (0.81 μB an atom against 0.65), and can stand apart on it: counted from CH₄ and H₂, it puts a C atom 0.48 eV higher, against at most 0.13 on the pure metals without spin.", "method": "Plane-wave PAW DFT. rev-vdW-DF2 made the structures and vibrations, from starts that learned potentials proposed, and r²SCAN+rVV10, optB88-vdW and RPBE are single points on those structures. optB88-vdW is close kin to rev-vdW-DF2, so their agreement shows little, and RPBE has no dispersion, so it binds large fragments too weakly. A star marks what is adsorbed. Each fragment is alone in its cell on a clean face, where a film that grows is crowded and rough. Energies are electronic, with no zero-point energy unless they say so. The slab is Ni64, with its lowest 32 atoms held, in a cell of 0.85 nm² by 22.5 Å, with a dipole correction. Its k-mesh is 2×2 shifted for structures and 3×3 shifted for energies, which are extrapolated from a Gaussian smearing of 0.2 eV. Each energy had a search for lower electronic states. rev-vdW-DF2's also tested for a magnet, and the other methods have spin only where it found one. Free molecules and solids were relaxed in rev-vdW-DF2 too, in cells and meshes of their own, and each method has one cutoff for them and the slab. Atoms count as bonded within 1.22 times the sum of their covalent radii plus 0.1 Å, and hollows of different stacking aren't told apart. Wavenumbers are with the slab held still, so by the reduced mass the stretch of a bond to one of its atoms is too low, by up to about half where that atom is much the lighter.", "search": "The learned potential PET-MAD relaxed 40 starts, which were made by docking it at random sites. Another learned potential relaxed 48 more starts. DFT relaxed 2 of the proposed structures.", "known_errors": ["Against 9 binding energies of H, O and small molecules on Ru, Rh and Ir, derived from measurements, the mean absolute error was 0.33 eV (29% of the mean size) in rev-vdW-DF2, 0.49 (43%) in r²SCAN+rVV10, 0.33 (29%) in optB88-vdW and 0.29 (25%) in RPBE. In rev-vdW-DF2, all of them were too strong. RPBE's error is mostly that of NH₃ and two alkanes, which it binds too weakly or not at all. In rev-vdW-DF2, 7 differences between them of over 0.2 eV (0.61 on average) were 25% off, and 100% had the right sign. So rev-vdW-DF2 missed our pass mark (0.2 eV and 25%, with differences under 50% off and 85% right in sign). Trends between faces are barely tested. No measured case had a halogen, a precursor or a large ligand, or was on Mo or a compound.", "A random 75 early fragments were searched again, about three times as hard and from another seed. In rev-vdW-DF2 that found a state over 0.1 eV lower (3% of a mean formation energy) in 6 of them, by at most 0.8 eV. The larger ones among them had had about 50 to 65 starts on PET-MAD, where later ones have 112."], "first_starts_that_became_something_else_on_PET-MAD": {"2 I*": 40}, "outcome": "No minimum was found in which it stays whole. In rev-vdW-DF2 the lowest of its starts relaxed to 2 I*.", "run_times": ["a search for a fragment's poses with the learned potential PET-MAD (66 atoms): 107 s on 16 vCPUs (AMD EPYC).", "relaxations with a learned potential, and not DFT (66 atoms): 6 s on one shared H100.", "rev-vdW-DF2 relaxation of a slab, 3 runs (64 to 66 atoms): 78 to 163 s each on 16 vCPUs (AMD EPYC).", "rev-vdW-DF2 single point on a slab, with a search for lower electronic states, 2 runs (64 atoms): 145 to 168 s each on 16 vCPUs (AMD EPYC, Intel Xeon).", "r²SCAN+rVV10 single point on a slab, with a search for lower electronic states (64 atoms): 550 s on 16 vCPUs (Intel Xeon).", "optB88-vdW single point on a slab, with a search for lower electronic states (64 atoms): 158 s on 16 vCPUs (AMD EPYC).", "RPBE single point on a slab, with a search for lower electronic states (64 atoms): 316 s on 16 vCPUs (Intel Xeon)."]}